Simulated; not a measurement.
{"formula": "La2Y3ScTe6", "space_group": "C2/m", "property": "optical response and colour of a metal", "method": {"name": "r²SCAN+rVV10", "program": "dft", "known_error": "In our tests on 21 metals, its reflectance near 633 nm missed the measured one by 4 percentage points in the median, but by 19 to 28 in copper, TiN and AuAl₂, and in an earlier test by 38 in VN."}, "notes": ["The spectrum is that of independent particles, without local fields or spin–orbit coupling. The free electrons' damping isn't calculated, but taken as 0.1 eV. The transitions between bands are smeared by 0.1 eV, and their lifetimes, which would smooth peaks and dips, are left out.", "A reflectance is a flat surface's at normal incidence, and the colour is that of its mirror reflection in daylight. They and ε are means over polarisations. The film is free-standing and has that mean ε, and the sunlight is AM1.5G. The sphere is far smaller than the wavelength, and a value for a range is a mean over photon energy. The dip is the lowest clear local minimum from 390 to 750 nm, and its place is only rough.", "r²SCAN+rVV10 misplaces the f levels of La, so the transitions from or to them are unreliable.", "The lowest plasmon is taken as the first energy at which ε₁ rises through zero with an ε₂ under 2, or under 5 if that zero is sharp. The strongest peak of energy loss can lie far higher. Over 8 eV ε₁ often grazes zero, so the plasmon can be many eV wide, and another zero could have counted. Its energy hasn't been tested against measurement."], "values": {"unscreened_plasma_energy_of_free_electrons_eV": 4.25, "least_unscreened_plasma_energy_over_polarisations_eV": 3.91, "polarisation_of_plasmon_and_onset": "in the direction in which the crystal conducts best", "lowest_plasmon_eV": 15.53, "interband_onset_eV": null, "reflectance_percent": {"450 nm": 14, "550 nm": 18, "633 nm": 34, "650 nm": 36}, "permittivity_at_633_nm": {"ε1": -1.0, "ε2": 3.7}, "dip_in_reflectance": {"wavelength_nm": 490, "reflectance_percent": 11}, "interband_ε2": {"0.5 eV": 24, "0.75 eV": 9.2, "1 eV": 5.0, "1.25 eV": 3.5, "1.5 eV": 3.3, "2 eV": 3.3, "3 eV": 2.8, "5 eV": 9.5}, "plasmonic_quality_−ε1/ε2_at_633_nm": 0.27, "colour_CIELAB": {"L*": 52, "a*": 19, "b*": 14, "C*": 23}, "sunlight_absorbed_by_an_opaque_piece_percent": 49, "daylight_through_a_10_nm_film_percent": 74, "width_of_hyperbolic_range_eV": 0.0, "absorption_of_a_small_sphere_in_water_um2_per_um3": {"400 to 700 nm": 22, "700 to 1350 nm": 20}, "mean_interband_ε2_from_800_to_2500_nm": 7.2}, "structure": {"cell": {"a": 19.134, "b": 4.374, "c": 8.812, "beta": 103.27}, "sites": [["La", "4i", 0.3327, 0, 0.1656], ["Y", "2a", 0, 0, 0], ["Y", "4i", 0.3263, 0, 0.6635], ["Sc", "2c", 0, 0, 0.5], ["Te", "4i", 0.16, 0, 0.5685], ["Te", "4i", 0.162, 0, 0.0933], ["Te", "4i", 0.494, 0, 0.7373]], "relaxed_in": "r²SCAN+rVV10", "starting_structure": "a calculated one from the Alexandria database"}, "ground_state": {"method": "r²SCAN+rVV10", "program": "dft", "energy_above_hull_meV_per_atom": 46, "magnetic_order": "none"}, "notes_on_the_results": {"notes": ["The free electrons' plasma energy is 4.25 eV (4.4 at 5° from c, 4.4 along b and 3.9 nearly perpendicular to the bc plane). The plasmon is given for light polarised in the direction in which the crystal conducts best. That polarisation's ε₁ first rises through zero at 2.14 eV, but with an ε₂ of 2.9 that is too damped to count as a plasmon. With such a loss a zero counts only if its width is under a fifth of its energy, and this one's width is 0.94 eV. The lowest zero that is sharp, or has little loss, is the plasmon at 15.53 eV.", "Up to 8 eV, the mean ε₂ of the transitions between bands has a local peak of 9.5 at 5.0 eV. For light polarised in the direction in which the crystal conducts best, the ε₂ of the transitions between bands is already over 1 at 0.3 eV, the lowest energy that is looked at, so no onset is given. A clear window, in which it stays under 1 just above the plasmon, is looked for only where the plasmon lies under 5 eV.", "At 633 nm, depending on the polarisation, the reflectance runs from 33 to 36%, a contrast of 3 points.", "Between 0.5 and 5 eV, a small sphere of it in water absorbs with its most prominent peak at 1.66 eV, where its cross-section for each volume is 47 μm² per μm³ and ε is −3.4 + 3.5i for the polarisation that absorbs most. The sphere's plasmon needs ε₁ near −3.5 and a small ε₂.", "From 5.93 eV to 6.44 eV, ε₁ is negative for one polarisation and positive for another, and that is the widest of several such stretches. But to count as hyperbolic it has to be larger in size than ε₂ in both, and no such range is 0.05 eV wide. Within that stretch it comes nearest at 6.37 eV, where ε is −0.30 + 8.4i at 27° from a and 0.31 + 7.9i along b."]}, "run_times": {"this_property": ["r²SCAN+rVV10 single point with independent-particle optics (12 atoms, 200 k-points, 100-point k-mesh for the optics, 224 bands, k·p interpolation between the k-points): 95 s on 16 vCPUs (AMD EPYC)."]}}